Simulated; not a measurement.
{"formula": "BeF2", "space_group": "P6_222", "property": "piezoelectric response", "method": {"name": "r²SCAN, from the Berry phases and stresses of strained cells, the Born charges and the vibrations at Γ, at 0 K", "program": "dft", "known_error": "In our tests of r²SCAN on three crystals like wurtzite, d₃₃ was 2 to 20% from the measured one, and a soft crystal's coefficients, or those whose electrons' and atoms' parts largely cancel, can be much further off."}, "notes": ["The remaining notes are on the crystal's structure and ground state.", "A real form can lie above another if it is made at high pressure or temperature. DFT can also misrank two forms, as r²SCAN puts rutile above anatase, and hcp Co above bcc.", "The gap of a halide in r²SCAN is typically 25 to 35% too narrow, by our tests."], "caution": "The crystal's structure or ground state is in some doubt; see the notes after the results.", "values": {"largest_longitudinal_e_C_per_m2": null, "largest_longitudinal_d_pC_per_N": null, "largest_shear_d_pC_per_N": null, "size_of_hydrostatic_d_pC_per_N": null, "largest_longitudinal_g_mV_m_per_N": null, "largest_thickness_coupling_k2_percent": null, "largest_shear_thickness_coupling_k2_percent": null, "largest_clamped_film_e31f_C_per_m2": null, "largest_harvesting_figure_GPa": null, "e_C_per_m2": null, "d_pC_per_N": null}, "structure": {"cell": {"a": 4.862, "c": 5.33}, "sites": [["Be", "3c", 0.5, 0, 0], ["F", "6j", 0.2093, 0.4186, 0.5]], "relaxed_in": "r²SCAN", "starting_structure": "a calculated one from the Materials Project"}, "ground_state": {"method": "r²SCAN", "program": "dft", "energy_above_hull_meV_per_atom": 10, "magnetic_order": "none"}, "notes_on_the_results": {"notes": ["No reliable coefficients were found. A vibration at Γ is imaginary, at 61i cm⁻¹, so in r²SCAN the crystal would distort, unless zero-point motion or heat holds it. The response to a strain is given only at a minimum. That vibration's kinetic energy is 97% F. Moving the atoms along the vibration at 61i cm⁻¹ would lower the space group to P3_221.", "The remaining notes are on the crystal's structure and ground state.", "The crystal lies 10 meV per atom above another structure of this formula, a measured one (COD 4324085) in space group P3_121."]}, "run_times": {"this_property": ["r²SCAN DFPT Γ-point phonons, permittivity and Born charges with their ground state (9 atoms, 5×5×5 k-mesh, further k-points of its own for the field's response): 8 s on 16 vCPUs (AMD EPYC)."]}}